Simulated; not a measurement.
{"formula": "Ag3BiCd2O6", "space_group": "C2/m", "property": "point defect", "of": {"defect": "Bi on Cd's site"}, "method": {"name": "r²SCAN supercell at one k-point, searched from several starting structures in PBEsol, corrected for its size, and set against HSE06's band edges", "program": "VASP 6.6.1, with our DFT code for the band edges and the permittivity, and pydefect 0.10.1 for the correction", "known_error": "This sort of defect wasn't checked systematically, but donors' levels deeper than 0.1 eV were 0.4 eV from measured ones on average, and anion vacancies' 0.6 eV; formation energies were 0.5 eV off for Schottky and Frenkel pairs, nearly all in halides, and a like calculation of neutral oxygen vacancies was 0.8 eV off; those tests had no host whose gap r²SCAN closes."}, "notes": ["Charges from +3 to +1 were calculated, in a supercell of 48 atoms whose images lie 9.5 Å apart. There, at one mean-value k-point, away from Γ, VASP relaxed eight defect structures with PBEsol, and then, with r²SCAN, the best at each charge that the defect held. A relaxation stops, often at its first step in the second functional, once it is predicted to gain under 4 meV more in the first or 8 meV in the second, and that gain is counted. One that runs out of steps may have up to 50 meV left. The size correction (after Kumagai and Oba) uses a static permittivity of 7.0 to 9.0 by axis, from our DFT code's perturbation theory with r²SCAN. That functional gives this crystal next to no gap, so the permittivity is a rough one, from a coarse k-mesh that avoids the points of high symmetry, and with the response to a field in HSE06.", "The values leave out spin–orbit coupling.", "The remaining notes are on the crystal's structure and ground state.", "r²SCAN puts Cu's and Ag's filled d levels too high, so such a compound's gap is typically 0.8 to 1.5 eV too narrow, and can close."], "caution": "Some of these results are doubtful; see the notes after them.", "values": {"host_band_gap_eV": 0.75, "stable_charges": [1, 0], "further_charges_may_be_stable": true, "transition_levels": [{"charges": "+1/0", "above_valence_band_eV": null, "below_conduction_band_eV": null}], "formation_energy_with_fermi_level_at_valence_band_top_eV": {"+1": -0.87, "0": null}, "formation_energy_with_fermi_level_in_mid_gap_eV": -0.49, "growth_for_these_energies": {"chemical_potentials_from_elements_at_0_K_eV": {"Bi": -2.37, "Cd": -1.94}, "in_equilibrium_with": ["elemental Ag", "solid CdO from the Materials Project", "solid Bi₂CdO₄ from the Materials Project"]}}, "structure": {"cell": {"a": 5.834, "b": 10.142, "c": 6.689, "beta": 107.87}, "sites": [["Ag", "2a", 0, 0, 0], ["Ag", "4g", 0, 0.3494, 0], ["Bi", "2d", 0, 0.5, 0.5], ["Cd", "4h", 0, 0.1669, 0.5], ["O", "4i", 0.1289, 0, 0.3252], ["O", "8j", 0.0926, 0.3454, 0.325]], "relaxed_in": "r²SCAN", "starting_structure": "a guess, made by putting other elements into another crystal's structure, and relaxing or resizing it with learned potentials"}, "ground_state": {"method": "r²SCAN", "program": "our DFT code", "energy_above_hull_meV_per_atom": 0, "magnetic_order": "none"}, "notes_on_the_results": {"notes": ["Its formation energy is below zero at every Fermi level, so either the crystal takes up this defect in bulk, or a competing phase that would limit it isn't listed.", "Aligned by the mean electrostatic potential, HSE06's valence-band top lies 0.64 eV below r²SCAN's, and its conduction-band bottom 0.17 eV above r²SCAN's, whose bands overlap by 0.05 eV with the supercell's settings. Since its bands meet or nearly do, r²SCAN's edges needn't be the same states as HSE06's, so whatever rests on them is rough. Unless it is said below, a deep level stays put while those edges move, so its depth changes by that edge's shift.", "The level (+1/0) isn't settled: at a charge of 0, not every starting structure settled in the search for a distortion that traps its electron. It isn't known whether the defect can turn negative.", "At a charge of +1, it has 6 O at 2.27 Å, where Cd had 6 O at 2.31 Å.", "By these energies the crystal can't form from O₂ at 1000 K and 1 bar (−1.10 eV for O), so the growth that needs the least of that gas is taken, whether or not it is the best.", "These further numbers aren't settled. With a calculated band mass of 1.3 free-electron masses, a hydrogen-like model would bind the electron at a charge of 0 by roughly 0.27 eV, though it doesn't hold for so tight an orbit.", "These numbers aren't settled, and are only for information. With the Fermi level at the valence-band top, the formation energy came out at −0.36 eV or less at a charge of 0. A bound isn't a run's energy, but that of the next charge with a weakly bound carrier added.", "With so narrow a gap in r²SCAN the bands are far from parabolic, so the band mass is rough, and so is a shallow level's depth. Only the nearest neighbours are listed, so longer bonds may be left out."]}, "run_times": {"this_property": ["Our DFT code, r²SCAN single point (12 atoms, 48 k-points): 8 s on 4 vCPUs (AMD EPYC).", "Our DFT code, HSE06 single point with band energies, 2 runs (12 atoms, 100 k-points, bands at 5 k-points): 2.2 to 2.4 min each on 16 vCPUs (AMD EPYC).", "Our DFT code, HSE06 single point (12 atoms, 100 k-points): 90 s on 16 vCPUs (AMD EPYC).", "Our DFT code, r²SCAN single point with band energies (12 atoms, 100 k-points, bands at 4 k-points): 13 s on 4 vCPUs (AMD EPYC).", "Our DFT code, r²SCAN DFPT permittivity and Born charges with their ground state (12 atoms, 45 k-points): 2.7 min on 16 vCPUs (AMD EPYC).", "Our DFT code, HSE06 DFPT permittivity and Born charges with their ground state (12 atoms, 45 k-points): 27 min on 16 vCPUs (AMD EPYC).", "Our DFT code, r²SCAN DFPT Γ-point phonons with their ground state (12 atoms, 45 k-points): 15 min on 16 vCPUs (AMD EPYC).", "pydefect, finite-size charge corrections, 9 runs: 2 to 3 s each on 4 vCPUs (AMD EPYC), summing to 26 s.", "Its runs, timed or not, include those on the perfect crystal, and any on an element, but not those behind its hull of competing phases."]}}